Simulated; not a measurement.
{"material": "amorphous SiO₂/largely crystalline HfO₂ with an oxide layer of 50% Dy and 50% Zr, at 3.6×10¹⁴ cations/cm²", "family": "thinner and thicker dipole layers between amorphous silica and largely crystalline hafnia", "design": {"dopant": "Dy", "codopant": "Zr", "share": 50, "cations": 4}, "added_cations_1e14_per_cm2": {"Dy": 1.81, "Zr": 1.81}, "method": "Learned potentials made this structure. NEP89 quenched the two films, and PET-MAD relaxed them, and then, with every mass set to 25 u, melted the middle of the stack at 5000 K, held it at 3200 K for 4.5 ps, cooled it to 1400 K in 9 ps and then to 100 K, and relaxed it. r²SCAN in our DFT code at 500 eV (PAW, Γ point, dipole correction) then relaxed it for up to 12 steps, towards 0.12 eV/Å. Atoms tagged 0 stayed where the potentials put them, and those tagged 2 moved as one body. The undoped stacks' and crystalline oxides' values were calculated beforehand in our DFT code, with the same PAW files. A threshold shift is the vacuum step of a blank, which is the same stack with a layer of HfO₂, less this stack's. The learned potential is poor for open 4f shells, so it melted Y in place of Dy, and only the DFT relaxation tells the two apart. There Dy is trivalent, with its 4f electrons held in the core, so their levels are left out of the gap. The blank's layer has as many cations as this one. What HSE06 adds to the blank is taken from a blank with eight. No cell was tested for whether bonds still join the silica to the hafnia.", "check_against_measurements": "At this dose the method failed its check. With La, Al and Y, mean shifts from the blank were 0.165 V off, where predicting no shift gives 0.166, though the three came out in the measured order. From the stack with no layer, which wasn't the check's zero, they were 0.05 V off. The measured values were interpolated or scaled from other doses, and the other elements and quantities are unchecked at this one. Measured with Dy alone, in other stacks: about −0.25 V from a 1 nm cap, of which an unknown share reached the interface (Van Elshocht et al., Journal of Vacuum Science and Technology B 27, 209, 2009). No measured shift was compared for Zr.", "limits": "There is no silicon channel, gate metal or fixed charge, and the layer was put at the interface by hand. The potentials have no explicit long-range electrostatics. PET-MAD's energies favour large dipoles more than r²SCAN's do, so it probably exaggerates differences between layers. The slab's free faces can set its gap. The melt's height is fixed by an assumed volume for each oxide, which the added thickness mostly repeats.", "note": "This is one small glass. Its step scatters from glass to glass by 0.6 to 1.2 V, depending on the layer, so only the mean of many is a prediction. A state's shares are as our DFT code divides it among the atoms, and another division would give other shares.", "caution": "Some of these results are doubtful; see the notes after them.", "zero_of_the_shifts": "The blank only adds HfO₂ to HfO₂, which should shift nothing, yet its vacuum step lies 0.21 ± 0.05 V from that of the stack with no layer, for an unknown cause. So the zero of these shifts is unsure by about that much, and those from the blank were mostly more negative than the measured ones. This layer's mean shift is negative from the blank and positive from the stack with no layer, so the calculation doesn't show which way it moves a threshold.", "threshold_shift_of_all_cells_V": {"mean": -0.064, "standard_error": 0.065, "cells": 128, "mean_from_the_stack_with_no_layer": 0.15}, "r2SCAN": {"vacuum_step_hafnia_less_silica_eV": -2.317, "slab_gap_eV": 3.631, "highest_filled_state_shares": {"O": 0.93, "Si": 0.0, "Hf": 0.04, "Zr": 0.0, "Dy": 0.02}, "lowest_empty_state_shares": {"O": 0.35, "Si": 0.0, "Hf": 0.65, "Zr": 0.0, "Dy": 0.0}, "threshold_shift_V": 0.499, "largest_force_left_eV_per_angstrom": 0.11, "dopants": {"Dy": {"effective_coordination_number": 4.93, "oxygen_bond_angstrom": 2.251, "share_of_its_oxygens_on_Si": 0.18, "share_of_its_oxygens_on_Hf": 0.82}, "Zr": {"effective_coordination_number": 5.03, "oxygen_bond_angstrom": 2.074, "share_of_its_oxygens_on_Si": 0.2, "share_of_its_oxygens_on_Hf": 0.7}}, "Si_O_Si_bridges": 46, "oxygens_on_one_Si": 4, "O_O_bonds": 0}, "structure_from_the_learned_potentials": {"cell_angstrom": [10.5, 10.5, 28.0], "elements": "O O O Si O O Si Si O O O O O O Si O O Si Si O O O Si O O Si Si Si Si O O O Si Si O O O O O O O O O Si O Si O O O O O O Si Si Si O Si O Si O Si O O Si O Si Si O O O O O O O Hf Hf O O O Hf O O O Hf O Hf Hf O O O O Hf O Hf O O Hf O Hf O Hf O O Hf O Hf O O O O O O Hf O O O O Hf Hf Hf O O O O O Hf O Hf O O O Hf Hf Hf O O Hf O Hf O O O O O O Zr O O O Dy Zr O O Dy O", "tags": "01010100010011000111100111110000001010000111001100110011100000001111001121211112211112222111111121111222212212222111221122211112121121122122112111111111111", "positions_angstrom": [[1.491, 1.993, 8.8], [2.104, 3.993, 10.298], [9.067, 2.102, 5.294], [4.536, 8.913, 11.823], [9.126, 8.83, 7.451], [1.57, 6.001, 11.642], [10.117, 4.784, 8.175], [3.852, 3.66, 6.463], [1.049, 8.034, 7.518], [4.941, 8.129, 10.429], [8.272, 7.332, 5.451], [5.706, 0.946, 8.021], [7.031, 2.166, 9.796], [0.597, 10.053, 8.848], [5.2, 6.271, 7.077], [8.322, 10.027, 5.256], [3.523, 3.583, 8.023], [0.756, 0.863, 9.743], [0.864, 4.742, 10.94], [10.383, 4.169, 12.082], [8.901, 9.288, 11.825], [2.605, 4.09, 5.55], [10.39, 8.672, 8.454], [1.664, 0.708, 11.065], [9.028, 6.506, 11.808], [7.107, 2.555, 11.4], [8.563, 0.187, 11.034], [8.911, 4.891, 12.263], [1.323, 4.971, 5.925], [8.034, 4.657, 5.648], [4.728, 7.453, 6.072], [4.507, 6.543, 8.525], [7.152, 0.854, 8.772], [3.943, 8.838, 6.367], [2.419, 7.778, 9.979], [4.949, 4.838, 6.373], [10.254, 4.941, 9.747], [9.481, 3.463, 7.472], [6.614, 1.457, 5.575], [8.233, 0.871, 7.553], [0.058, 4.29, 5.185], [7.582, 10.184, 9.809], [3.306, 1.591, 12.931], [3.87, 7.876, 9.212], [1.112, 4.947, 7.553], [1.286, 8.006, 5.906], [9.764, 1.058, 10.345], [3.74, 2.102, 10.23], [4.82, 10.1, 5.941], [6.773, 6.34, 7.338], [7.845, 4.016, 11.427], [9.917, 7.878, 9.772], [9.26, 3.594, 5.854], [5.319, 1.043, 6.43], [2.748, 2.935, 9.273], [8.914, 10.035, 17.388], [3.207, 1.108, 11.416], [9.29, 6.03, 7.536], [9.034, 8.709, 5.827], [0.013, 8.662, 5.177], [8.076, 6.075, 6.454], [2.578, 8.879, 5.517], [1.52, 6.485, 5.428], [8.101, 0.973, 5.93], [5.45, 9.18, 13.078], [2.005, 7.526, 11.536], [9.662, 7.916, 11.362], [0.616, 8.247, 12.112], [3.565, 8.89, 7.946], [4.25, 2.17, 6.034], [4.061, 10.289, 11.153], [7.916, 1.26, 12.04], [6.942, 5.389, 22.116], [7.61, 4.19, 19.033], [4.23, 5.626, 22.216], [4.652, 8.94, 18.535], [1.153, 0.015, 15.211], [0.364, 2.014, 17.316], [0.353, 5.357, 17.213], [4.347, 1.723, 22.255], [8.254, 0.274, 22.258], [3.323, 9.326, 20.123], [5.976, 8.558, 17.017], [9.856, 8.759, 18.617], [0.91, 6.797, 15.023], [7.012, 7.316, 21.43], [1.448, 3.582, 20.647], [5.309, 7.339, 22.649], [0.028, 3.506, 22.235], [8.474, 7.357, 18.014], [0.543, 10.347, 18.92], [9.885, 5.475, 15.215], [3.556, 9.825, 17.098], [1.627, 0.29, 17.094], [8.267, 1.339, 19.894], [0.816, 8.676, 16.97], [9.605, 9.097, 22.051], [3.396, 7.063, 18.497], [4.054, 5.134, 18.431], [8.297, 5.201, 16.635], [9.17, 1.312, 18.089], [8.071, 8.074, 22.823], [8.358, 6.199, 20.285], [9.221, 5.126, 21.81], [5.738, 1.973, 20.823], [1.523, 3.549, 16.696], [2.761, 2.133, 21.174], [4.941, 5.413, 20.401], [7.892, 2.221, 16.968], [2.376, 5.039, 21.653], [3.025, 0.015, 22.415], [8.53, 9.03, 20.341], [6.432, 3.895, 20.668], [5.946, 6.977, 14.782], [5.678, 5.73, 17.248], [2.331, 4.144, 18.893], [10.304, 6.786, 22.296], [4.22, 8.953, 21.885], [7.21, 7.128, 16.315], [4.418, 1.402, 17.559], [4.678, 3.674, 22.73], [5.538, 0.034, 22.376], [8.066, 3.313, 21.714], [2.839, 2.094, 16.368], [0.51, 7.101, 19.034], [9.251, 5.616, 18.549], [5.133, 3.27, 18.254], [9.432, 1.818, 21.592], [5.843, 2.65, 12.391], [0.253, 0.368, 22.203], [3.417, 7.431, 15.638], [6.801, 3.819, 17.061], [6.874, 0.133, 20.75], [1.888, 6.97, 16.861], [8.593, 4.934, 13.821], [2.924, 7.366, 22.111], [1.734, 0.237, 20.682], [2.815, 1.091, 18.751], [1.34, 6.844, 20.904], [5.845, 8.787, 20.482], [0.292, 1.984, 20.114], [10.473, 4.981, 20.193], [0.882, 8.813, 21.019], [5.622, 0.212, 18.796], [5.062, 1.017, 15.561], [4.513, 5.609, 15.148], [5.742, 3.842, 15.395], [3.047, 5.056, 16.622], [0.553, 3.891, 15.082], [0.089, 8.796, 14.704], [4.698, 2.535, 14.01], [8.846, 7.517, 15.235], [3.796, 4.348, 13.868], [4.787, 9.17, 15.135], [3.218, 8.063, 12.449]]}, "structure_after_r2SCAN": {"cell_angstrom": [10.5, 10.5, 28.0], "elements": "O O O Si O O Si Si O O O O O O Si O O Si Si O O O Si O O Si Si Si Si O O O Si Si O O O O O O O O O Si O Si O O O O O O Si Si Si O Si O Si O Si O O Si O Si Si O O O O O O O Hf Hf O O O Hf O O O Hf O Hf Hf O O O O Hf O Hf O O Hf O Hf O Hf O O Hf O Hf O O O O O O Hf O O O O Hf Hf Hf O O O O O Hf O Hf O O O Hf Hf Hf O O Hf O Hf O O O O O O Zr O O O Dy Zr O O Dy O", "tags": "01010100010011000111100111110000001010000111001100110011100000001111001121211112211112222111111121111222212212222111221122211112121121122122112111111111111", "positions_angstrom": [[1.491, 1.993, 8.8], [2.159, 4.005, 10.285], [9.067, 2.102, 5.294], [4.615, 8.917, 11.73], [9.126, 8.83, 7.451], [1.62, 5.992, 11.664], [10.117, 4.784, 8.175], [3.852, 3.66, 6.463], [1.049, 8.034, 7.518], [5.008, 8.162, 10.338], [8.272, 7.332, 5.451], [5.706, 0.946, 8.021], [7.085, 2.179, 9.778], [0.619, 10.036, 8.883], [5.2, 6.271, 7.077], [8.322, 10.027, 5.256], [3.523, 3.583, 8.023], [0.768, 0.866, 9.755], [0.92, 4.746, 10.918], [10.465, 4.145, 12.065], [8.97, 9.289, 11.802], [2.605, 4.09, 5.55], [10.39, 8.672, 8.454], [1.66, 0.76, 11.099], [9.124, 6.495, 11.821], [7.166, 2.553, 11.382], [8.578, 0.175, 11.019], [9.004, 4.879, 12.27], [1.323, 4.971, 5.925], [8.034, 4.657, 5.648], [4.728, 7.453, 6.072], [4.507, 6.543, 8.525], [7.152, 0.854, 8.772], [3.943, 8.838, 6.367], [2.461, 7.746, 9.968], [4.949, 4.838, 6.373], [10.29, 4.945, 9.746], [9.481, 3.463, 7.472], [6.614, 1.457, 5.575], [8.233, 0.871, 7.553], [0.058, 4.29, 5.185], [7.573, 10.18, 9.812], [3.406, 1.6, 12.919], [3.892, 7.879, 9.185], [1.112, 4.947, 7.553], [1.286, 8.006, 5.906], [9.765, 1.059, 10.328], [3.755, 2.082, 10.209], [4.82, 10.1, 5.941], [6.773, 6.34, 7.338], [7.918, 4.007, 11.467], [9.948, 7.857, 9.769], [9.26, 3.594, 5.854], [5.319, 1.043, 6.43], [2.763, 2.921, 9.264], [9.486, 10.148, 17.069], [3.227, 1.116, 11.414], [9.29, 6.03, 7.536], [9.034, 8.709, 5.827], [0.013, 8.662, 5.177], [8.076, 6.075, 6.454], [2.578, 8.879, 5.517], [1.52, 6.485, 5.428], [8.101, 0.973, 5.93], [5.663, 9.188, 12.864], [2.097, 7.504, 11.525], [9.724, 7.914, 11.358], [0.711, 8.261, 12.075], [3.565, 8.89, 7.946], [4.25, 2.17, 6.034], [4.018, 10.266, 11.121], [7.948, 1.247, 12.038], [7.47, 5.476, 21.846], [8.127, 4.266, 18.763], [4.758, 5.713, 21.946], [5.161, 9.001, 18.289], [1.65, 0.122, 14.985], [0.9, 2.118, 17.042], [0.837, 5.437, 16.926], [4.875, 1.81, 21.985], [8.782, 0.362, 21.988], [3.845, 9.449, 19.862], [6.498, 8.626, 16.797], [10.362, 8.842, 18.334], [1.39, 6.912, 14.794], [7.54, 7.404, 21.159], [1.976, 3.669, 20.376], [5.837, 7.426, 22.378], [0.556, 3.594, 21.965], [8.994, 7.449, 17.74], [1.036, 10.446, 18.671], [10.369, 5.551, 14.966], [4.05, 9.91, 16.89], [2.128, 0.343, 16.846], [8.799, 1.409, 19.612], [1.329, 8.775, 16.727], [10.133, 9.184, 21.781], [3.905, 7.151, 18.304], [4.572, 5.222, 18.186], [8.795, 5.278, 16.42], [9.696, 1.416, 17.802], [8.599, 8.162, 22.552], [8.885, 6.286, 20.014], [9.748, 5.213, 21.539], [6.265, 2.06, 20.552], [2.034, 3.648, 16.402], [3.289, 2.22, 20.903], [5.468, 5.5, 20.131], [8.38, 2.3, 16.702], [2.904, 5.126, 21.382], [3.553, 0.102, 22.145], [9.057, 9.117, 20.07], [6.96, 3.982, 20.397], [6.434, 7.066, 14.535], [6.186, 5.821, 16.996], [2.845, 4.242, 18.632], [10.832, 6.873, 22.025], [4.748, 9.04, 21.615], [7.693, 7.177, 16.058], [4.939, 1.497, 17.338], [5.206, 3.761, 22.46], [6.066, 0.121, 22.105], [8.593, 3.4, 21.444], [3.42, 2.26, 16.025], [1.023, 7.19, 18.759], [9.75, 5.695, 18.29], [5.661, 3.364, 18.037], [9.96, 1.905, 21.322], [5.873, 2.653, 12.31], [0.78, 0.456, 21.932], [3.922, 7.534, 15.447], [7.291, 3.896, 16.773], [7.402, 0.22, 20.479], [2.377, 7.055, 16.608], [8.818, 4.929, 13.85], [3.451, 7.454, 21.841], [2.262, 0.324, 20.412], [3.304, 1.23, 18.465], [1.868, 6.931, 20.634], [6.373, 8.874, 20.212], [0.81, 2.086, 19.841], [10.998, 5.069, 19.923], [1.41, 8.9, 20.748], [6.12, 0.297, 18.546], [5.543, 1.033, 15.379], [4.97, 5.704, 14.903], [6.073, 3.88, 15.217], [3.532, 5.179, 16.402], [1.052, 3.991, 14.799], [0.533, 8.91, 14.486], [4.8, 2.562, 13.982], [9.334, 7.57, 14.98], [4.066, 4.454, 13.75], [5.292, 9.256, 14.954], [3.337, 8.036, 12.407]]}, "notes_on_the_results": {"known_limit": "Where our DFT code holds a lanthanide's 4f shell in the core, it uses pslibrary's PAW files with an added f projector. That projector was set by agreement with VASP, so a repeat in VASP isn't wholly independent. "}, "run_times": ["melt and quench of 2 cells with the learned potential PET-MAD, 64 runs (155 atoms): 1,913 to 5,503 s each on 4 vCPUs (AMD EPYC, Intel Xeon).", "r²SCAN relaxation in our DFT code, 128 runs (155 atoms): 96 to 713 s each on 16 vCPUs (AMD EPYC, Intel Xeon).", "HSE06 single point in our DFT code, 4 runs (155 atoms): 552 to 812 s each on 16 vCPUs (AMD EPYC)."]}